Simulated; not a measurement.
{"formula": "MgH2Cl2", "space_group": "C2/m", "property": "Bader charges", "method": {"name": "r²SCAN+rVV10, with Bader's analysis of the density", "program": "our DFT code", "known_error": "In our tests on over 100 crystals, our DFT code's and VASP's mean charges of an element differed by 0.01 e in the median, and by about 0.3 e at most, in perchlorates, where our DFT code's match a calculation with all the electrons."}, "notes": ["A Bader charge is not an oxidation state: in a salt it's usually smaller, and in an alloy it also counts how the atoms share the space.", "Our own script averages the atoms' charges, and gives any maximum of the density on a bond between two like atoms of a non-metal or metalloid to those atoms.", "The remaining notes are on the crystal's structure and ground state.", "The gap in r²SCAN+rVV10 is typically 20 to 30% too narrow, by our tests."], "structure": {"cell": {"a": 6.267, "b": 3.621, "c": 8.261, "beta": 90.77}, "sites": [["Mg", "2a", 0, 0, 0], ["H", "4i", 0.056, 0, 0.5156], ["Cl", "4i", 0.3305, 0, 0.8341]], "relaxed_in": "r²SCAN+rVV10", "starting_structure": "a calculated one from the Alexandria database"}, "values": {"mean_charges_e": {"Mg": 1.74, "H": 0.0, "Cl": -0.87}, "mean_basin_volumes_Å3": {"Mg": 5.4, "H": 10.2, "Cl": 31.4}}, "ground_state": {"method": "r²SCAN+rVV10", "program": "our DFT code", "energy_above_hull_meV_per_atom": 8, "magnetic_order": "none"}, "notes_on_the_results": {"notes": ["The basins leave out 5% of the cell, where the density is under 0.001 electrons per bohr³."]}, "run_times": {"this_property": ["Our DFT code, r²SCAN+rVV10 single point with Bader charges (5 atoms, 400 k-points): 5 s on 4 vCPUs (AMD EPYC)."]}}